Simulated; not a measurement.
{"formula": "Y2OsB6", "space_group": "Pbam", "property": "orbital make-up of the electronic states", "method": {"name": "r²SCAN, with Löwdin's projections of the states", "program": "our DFT code", "known_error": "In our tests on 61 crystals, our DFT code and VASP agreed within 0.05 eV on a centre and 1 point on a share nine times in ten, but another choice of orbitals often changes a share by 10 to 60% of itself, and typically moves a centre by 0.1 eV, or by 0.3 for an early metal's d and 0.7 for a metal's p."}, "notes": ["Our DFT code projects the states on free atoms' orbitals, made orthogonal by Löwdin's method, and our own script averages over energy, so counts and shares are approximate.", "A shell's centre is the mean energy of the middle 80% of its filled states, over all its element's atoms, and its marks are the means around their 10% and 90% points. Its count includes its share of the bonds, so a formally empty shell has one too.", "Energies are from the Fermi level, and states are counted down to −12 eV, or −17 for Y 4d and B 2p. A shell may have gaps between its marks, so its centre is a mean and needn't be a level. Weight in a distant band can pull a mark far out, and the centre too.", "Densities of states are of both spins, and are converged to about 5%, except beside narrow peaks and in dips. Those at the Fermi level are averaged over about 0.1 eV, so beside a steep edge they take in its tail.", "The rest of the states lies in shells that aren't named, such as most elements' outer s, or in no orbital, as between the atoms. Most metals' empty p shells aren't projected on, so their neighbours' counts and shares take in part of that weight.", "The d shell of Y is wide enough to take in part of the neighbours' states, so its weight in the filled states and at the Fermi level can be too high.", "These states are calculated without spin–orbit coupling, which would split Os 5d."], "structure": {"cell": {"a": 9.157, "b": 11.527, "c": 3.656}, "sites": [["Y", "4g", 0.0558, 0.1264, 0], ["Y", "4g", 0.1776, 0.4137, 0], ["Os", "4g", 0.1375, 0.6785, 0], ["B", "4h", 0.0161, 0.2868, 0.5], ["B", "4h", 0.0537, 0.5675, 0.5], ["B", "4h", 0.112, 0.9689, 0.5], ["B", "4h", 0.1323, 0.8139, 0.5], ["B", "4h", 0.2097, 0.2326, 0.5], ["B", "4h", 0.2469, 0.58, 0.5]], "relaxed_in": "r²SCAN", "starting_structure": "a calculated one from the Materials Project"}, "values": {"filled_shells": {"Y 4d": {"electrons_per_atom": 2.0, "centre_eV": -4.16, "lower_mark_eV": -9.6, "upper_mark_eV": -1.3}, "Os 5d": {"electrons_per_atom": 6.7, "centre_eV": -3.64, "lower_mark_eV": -7.2, "upper_mark_eV": -1.6}, "B 2p": {"electrons_per_atom": 2.5, "centre_eV": -4.59, "lower_mark_eV": -9.2, "upper_mark_eV": -1.8}}, "states_at_the_fermi_level_per_eV_per_atom": 0.069, "mean_states_per_eV_per_atom_in_ranges_from_the_fermi_level": {"−1.5 to 0 eV": 0.16, "−0.3 to 0 eV": 0.057, "0 to 0.3 eV": 0.1, "0 to 1.5 eV": 0.22}, "shares_at_the_fermi_level_percent": {"Y 4d": 51, "B 2p": 28, "Os 5d": 16, "the rest": 5}, "states_at_the_fermi_level_per_eV_per_atom_of_its_element": {"Y 4d": 0.16, "Os 5d": 0.096, "B 2p": 0.029}}, "ground_state": {"method": "r²SCAN", "program": "our DFT code", "energy_above_hull_meV_per_atom": 0, "magnetic_order": "none"}, "notes_on_the_results": {"notes": ["Within 1.5 eV of the Fermi level the density of states, per eV and atom and averaged over about 0.1 eV, is highest (0.37) at −1.45 eV. Within 1.5 eV of the Fermi level it is lowest (0.057) at −0.15 eV."]}, "run_times": {"this_property": ["Our DFT code, r²SCAN single point with density of states (36 atoms, 120 k-points, 756-point k-mesh for the density of states): 74 s on 16 vCPUs (AMD EPYC)."]}}